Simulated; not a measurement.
{"stack_from_the_bottom_up": "W(110) | about 7.5 Si atoms per nm² | W(110)", "subject": "The electrical resistance and the adhesion of a join that holds foreign atoms, such as an etch, a precursor or the air leaves, as at the floor of a via in a chip's wiring.", "series": ["Conductors on both sides of about 7.5 Si atoms per nm² (what changes is the conductor)", "Si between two crystals of W(110) (what changes is its amount)", "About 7.5 foreign atoms per nm² between two crystals of W(110) (what changes is their element)"], "method": {"structure": "Plane-wave PAW r²SCAN in our DFT code, at 0 K, with a smooth cutoff centred on 450 eV and no spin–orbit coupling. The slab has 80 atoms and 57 Å², with vacuum beyond it and a dipole correction. Its crystals share one plane lattice, at which each bulk was relaxed along the normal. Each lead's outer planes keep that bulk's spacing, and the upper ones move as one block. The rest was relaxed with 14 k-points in the plane and 0.2 eV of Gaussian smearing, without spin.", "search": "The learned potentials PET-MAD-XS and PET-MAD proposed forms, in 2,610 relaxations and short anneals. Those varied each crystal's translation and twin, the foreign atoms' places, and the number of each lead's atoms at its face (by whole formula units), which come from or go to its bulk. The first, independent searches ended 0.00, 0.01, 0.02 and 0.02 J/m² over PET-MAD's lowest, and others went on from their forms, so a lower one may well exist. r²SCAN relaxed 6 forms, and the lowest that kept both leads' crystals whole is given. The faces, their orientation and the repeat were chosen, and the foreign atoms were kept at the join and from forming a gas's molecules, so their loss wasn't tried.", "resistance": "Landauer transmission at zero bias between two semi-infinite perfect crystals, from plane-wave PAW DFT in our DFT code, in r²SCAN, PBEsol, LAK (the meta-GGA of Lebeda, Aschebrock and Kümmel) and PBEsol+SOC (with spin–orbit coupling), all on one structure. The junction's potential comes from a slab of 160 atoms, with about 15 Å or more of each crystal, k-points that span 38 Å or more, a Gaussian smearing of 0.1 eV and no search for lower electronic states. Each crystal's potential comes from a bulk run of its own. The plane waves fade out smoothly around 330 eV in r²SCAN, 330 eV in PBEsol, 570 eV in LAK and 330 eV in PBEsol+SOC. The conductance per area, G, is averaged over the electrons' energies at 300 K, with the atoms at rest, and is summed over 100 inequivalent k-points in r²SCAN, on a fixed mesh of 14×14. With G₁ and G₂ the perfect crystals' ballistic conductances, the specific resistance is 1/G − (1/G₁ + 1/G₂)/2, a formula that takes the arriving electrons' directions to be randomised. 1 fΩ m² is 10⁻¹⁵ Ω m².", "adhesion": "The work of separation is the least that was found for a cut at the join, with the foreign atoms free to take any place on either face, so a fast crack may need more. The leads' atoms only relax after each such move, though that can rebuild a face. None comes from or goes to the bulk on parting, so the faces keep any vacancies of the join. The potentials relaxed 994 partings, and r²SCAN their best 6. Those came from two independent searches, whose works differed by 0.02 J/m² (0.4%). They tried other places for the foreign atoms only in cuts that ran among them or within about a plane of the nearest, though then from any depth, and only relaxed the other cuts. Each half keeps the stack's plane lattice, and was shaken and relaxed by r²SCAN, with no other search for reconstructions. The energies are single points with 30 k-points and 0.15 eV of smearing, extrapolated to none, each with a search for lower electronic states, which tries other magnetic orders in r²SCAN only. PBEsol and RPBE use r²SCAN's structures, scaled evenly to their own mean volume of the two leads."}, "checks_and_errors": {"resistance": "This method missed its lab check. On sharp joins of 27 pairs of elemental metals, the main method differed from the resistances measured in cold, mostly sputtered multilayers by a factor of 1.8 on average, with 16 too high, and several off by over threefold. A magnet counted by a quarter of the sum of its two spins' resistances. Without the 4 pairs that mix most in those samples the mean factor was 1.6. Where two pairs' measurements differ by over 75%, it ordered them rightly 83% of the time. Through a layer of h-BN it was many orders of magnitude under the one measurement, whose transferred sheet may not have been in clean contact. We found no usable measurement for a conducting liner, a residue or a compound's join. As a second code, SIESTA with TBtrans repeated 88 of our smaller junctions in PBEsol, on the same structures and by the same formula. Of those, 53 had a liner or residue, and 81 were drawn at random. It gave no result on 2 more. It hadn't finished 2 more. Our DFT code's whole resistance differed from SIESTA's by a median 1.9%, and by at most 17%.", "adhesion": "Works of adhesion missed our lab check, on 12 similar pairs, nearly all with Cu. Clean cells at 0 K differed from the measurements, most of which were made hot, by 99% of their size on average (10 too high).", "our_tests_of_these_stacks": "In 12 stacks, longer leads with refined k-points moved the resistance by under 4%, but by 9% through graphene. In eight, denser k-points moved the work by under 1%. The structure is far less sure. Nearly tied forms have differed twofold in resistance. In ten such joins a repeat of 1.6 to 2 times the area, with nearly the same amount, changed the resistance by a median 11% and by up to 33%. It changed the work by a median 11% and by up to 43%, except that the weakest join's doubled. Those changes include any misses of the searches. In 12 drawn at random, a search of twice the effort from another seed ended over 0.01 J/m² lower twice and higher twice, by up to 0.09 J/m² (about 4% of a typical work). ", "limits": "A join with foreign atoms is in the lowest form that was found with the conductors' faces free to rearrange, and not as a process would leave it. Leads of one conductor are aligned or twinned, so their clean join has no ordinary grain boundary and little or no resistance, whereas two conductors' has its own. The repeat is too small for wide islands. Semilocal functionals can make an oxide or a halide conduct too well."}, "layers_in_r²SCAN": {"lower W": {"crystal": "bcc", "surface_cells": 8, "principal_strains_in_the_plane_percent": [0.0, 0.0], "strain_along_the_normal_percent": 0.0}, "Si": {"atoms": {"Si": 4}, "atoms_per_nm2": 7.0, "range_of_their_heights_A": 2.39}, "upper W": {"crystal": "bcc", "surface_cells": 8, "principal_strains_in_the_plane_percent": [0.0, 0.0], "strain_along_the_normal_percent": 0.0, "least_angle_between_its_closest_rows_and_those_of_the_crystal_below_deg": 0}, "the_conductor's_atoms_at_the_join_beyond_two_perfect_faces": -4}, "resistance": {"by_method": {"r²SCAN": {"specific_resistance_fOhm_m2": 1.55, "conductance_per_fOhm_m2": 0.3571, "perfect_crystal's_ballistic_conductance_per_fOhm_m2": 0.8, "percent_of_channels_reflected": 55.4, "change_in_the_resistance_on_every_other_k_point_percent": -1.9}, "PBEsol": {"specific_resistance_fOhm_m2": 1.47, "conductance_per_fOhm_m2": 0.385, "perfect_crystal's_ballistic_conductance_per_fOhm_m2": 0.89, "percent_of_channels_reflected": 56.8, "change_in_the_resistance_on_every_other_k_point_percent": 0.8}, "LAK": {"specific_resistance_fOhm_m2": 1.61, "conductance_per_fOhm_m2": 0.3284, "perfect_crystal's_ballistic_conductance_per_fOhm_m2": 0.697, "percent_of_channels_reflected": 52.9, "change_in_the_resistance_on_every_other_k_point_percent": 1.0}, "PBEsol+SOC": {"specific_resistance_fOhm_m2": 1.74, "conductance_per_fOhm_m2": 0.3253, "perfect_crystal's_ballistic_conductance_per_fOhm_m2": 0.747, "percent_of_channels_reflected": 56.4, "change_in_the_resistance_on_every_other_k_point_percent": -3.6}}, "range_across_methods_as_percent_of_their_mean": 16.4, "what_it_adds_to_a_via_of_10_by_10_nm_in_r²SCAN_ohm": 15.5}, "adhesion": {"the weakest cut": {"work_of_separation_J_m2": {"r²SCAN": 5.34, "PBEsol": 5.61, "RPBE": 4.63}, "Si_atoms_on_each_half": {"lower": 3, "upper": 1}, "outer_layers_of_each_relaxed_half_ending_at_its_face": {"lower": "8 W / 4 W + 3 Si", "upper": "8 W / 8 W / 1 Si"}, "work_functions_of_the_parted_faces_in_r²SCAN_eV": {"lower half": 4.41, "upper half": 4.95}}}, "the_last_work_in_two_codes_by_r²SCAN_on_the_relaxation's_k_points_J_m2": {"VASP": 5.39, "our DFT code": 5.37}, "other_low_forms": [{"r²SCAN_energy_over_the_given_form_J_m2": 0.025, "the_conductor's_atoms_at_the_join_beyond_two_perfect_faces": 4, "r²SCAN_specific_resistance_fOhm_m2": 1.49}], "with_copper_for_comparison": {"Cu(111) | about 7.5 Si atoms per nm² | Cu(111)": {"specific_resistance_fOhm_m2": {"r²SCAN": 0.29, "PBEsol": 0.276, "LAK": 0.309}, "work_of_separation_J_m2": {"r²SCAN": 2.47, "PBEsol": 2.7, "RPBE": 1.8}, "notes": ["On parting, 8 Cu of the leads moved by over 1 Å (up to 1.5), and the work includes whatever that rebuilding gains."]}}, "bonds_and_charges_in_r²SCAN": {"Si": {"its_atoms": {"Si": {"atoms": 4, "mean_bader_charge_e": -0.39}}, "their_neighbours": {"Si-Si": {"shortest_A": 3.05}, "Si-W": {"shortest_A": 2.59, "within_3.07_A": {"for_each_atom": 8.0, "mean_A": 2.75}}}, "the_leads'_atoms_within_its_range_of_heights": {"W": {"atoms": 12, "mean_bader_charge_e": 0.06}}, "the_leads'_atoms_that_it_touches_beyond_that_range": {"W": {"atoms": 12, "mean_bader_charge_e": 0.03}}}, "the leads' deeper relaxed planes": {"lower W": {"W": {"atoms": 10, "mean_bader_charge_e": 0.03}}, "upper W": {"W": {"atoms": 10, "mean_bader_charge_e": 0.03}}}, "net_bader_charge_e_per_nm2": {"Si": -2.7}}, "notes": ["From the bottom up, the repeat's layers of atoms around the Si are 8 W / 6 W + 2 Si / 6 W + 2 Si / 8 W, with 2.2, 2.2 and 2.2 Å between their mean heights. The plane there that the fewest bonds between the leads' atoms cross has 67% as many as in the lower crystal, counting a bond as fading from 2.83 to 3.16 Å.", "On parting, 3 W of the leads moved by over 1 Å (up to 2.6), and the work includes whatever that rebuilding gains."], "structure": {"about": "The relaxed slab. Its first 16 atoms and its next 16 are perfect crystal, which the lower and the upper lead continue.", "cell_A": [[7.7624, 0.0, 0.0], [2.5875, 7.3185, 0.0], [0.0, 0.0, 36.0]], "atoms_A": [["W", 5.175, 3.659, 8.741], ["W", 5.175, 6.404, 8.741], ["W", 2.587, 1.83, 8.741], ["W", 2.587, 4.574, 8.741], ["W", 0.0, 0.0, 8.741], ["W", 7.762, 2.744, 8.741], ["W", 7.762, 5.489, 8.741], ["W", 5.175, 0.915, 8.741], ["W", 6.469, 4.574, 6.5], ["W", 3.881, 0.0, 6.5], ["W", 3.881, 2.744, 6.5], ["W", 3.881, 5.489, 6.5], ["W", 1.294, 0.915, 6.5], ["W", 1.294, 3.659, 6.5], ["W", 9.056, 6.404, 6.5], ["W", 6.469, 1.83, 6.5], ["W", 1.293, 0.915, 24.329], ["W", 1.293, 3.659, 24.329], ["W", 9.056, 6.404, 24.329], ["W", 6.468, 1.83, 24.329], ["W", 6.468, 4.574, 24.329], ["W", 3.881, 0.0, 24.329], ["W", 3.881, 2.744, 24.329], ["W", 3.881, 5.489, 24.329], ["W", -0.001, 0.0, 26.569], ["W", 7.762, 2.744, 26.569], ["W", 7.762, 5.489, 26.569], ["W", 5.174, 0.915, 26.569], ["W", 5.174, 3.659, 26.569], ["W", 5.174, 6.404, 26.569], ["W", 2.587, 1.83, 26.569], ["W", 2.587, 4.574, 26.569], ["W", 6.432, 4.561, 15.458], ["W", 6.44, 1.83, 15.436], ["W", 6.463, 7.282, 15.425], ["W", 1.299, 0.951, 15.425], ["W", 1.33, 3.672, 15.458], ["W", 2.577, 1.82, 13.191], ["W", 2.6, 4.576, 13.232], ["W", 2.59, 7.306, 13.221], ["W", 7.761, 2.754, 13.225], ["W", 7.764, 5.479, 13.225], ["W", 5.173, 0.927, 13.221], ["W", 5.162, 3.657, 13.232], ["W", 5.185, 6.413, 13.191], ["W", 3.883, 2.745, 10.979], ["W", 3.879, 5.488, 10.979], ["W", 1.292, 0.922, 10.978], ["W", 1.295, 3.665, 10.994], ["W", 9.054, 6.406, 10.99], ["W", 6.471, 1.827, 10.99], ["W", 6.467, 4.568, 10.994], ["W", 3.883, -0.007, 10.978], ["W", 5.148, 6.375, 17.611], ["W", 2.614, 1.858, 17.611], ["W", 2.578, 7.29, 17.632], ["W", 7.799, 2.738, 17.645], ["W", 7.725, 5.495, 17.645], ["W", 5.184, 0.943, 17.632], ["W", 3.887, 2.754, 19.838], ["W", 3.874, 5.479, 19.838], ["W", 1.304, 0.911, 19.846], ["W", 9.043, 3.651, 19.878], ["W", 9.068, 6.4, 19.848], ["W", 6.456, 1.833, 19.848], ["W", 6.481, 4.582, 19.878], ["W", 3.87, 0.004, 19.845], ["W", 2.593, 1.829, 22.076], ["W", 2.589, 4.576, 22.09], ["W", -0.002, 0.003, 22.08], ["W", 7.768, 2.741, 22.091], ["W", 7.756, 5.492, 22.091], ["W", 5.176, 0.911, 22.08], ["W", 5.173, 3.657, 22.09], ["W", 5.169, 6.404, 22.076], ["Si", 5.368, 3.649, 17.731], ["Si", 2.394, 4.584, 17.731], ["Si", 3.829, 2.558, 15.338], ["Si", 3.934, 5.674, 15.338], ["W", 9.085, 6.402, 15.436]]}, "run_times": ["r²SCAN relaxation of a bulk crystal, in our DFT code (1 atoms): 5 s on 8 vCPUs (AMD EPYC).", "r²SCAN relaxation of the bulk crystals on their common plane lattice, in our DFT code (1 atoms): 11 s on 16 vCPUs (AMD EPYC).", "search for the stack's forms with the learned potentials PET-MAD-XS and PET-MAD, 7 runs (80 atoms): 499 to 2,125 s each on 16 vCPUs (AMD EPYC, Intel Xeon).", "r²SCAN relaxation of the stack, in our DFT code, 4 runs (79 to 88 atoms): 19 to 21 s each on one H200.", "r²SCAN single point of a strained bulk crystal, in our DFT code (1 atoms): 15 s on 16 vCPUs (AMD EPYC).", "r²SCAN relaxation of the stack, in our DFT code, 2 runs (79 to 80 atoms): 268 to 310 s each on 16 vCPUs (AMD EPYC).", "r²SCAN single point, in our DFT code, 4 runs (33 to 88 atoms): 354 to 3,038 s each on 16 vCPUs (AMD EPYC, Intel Xeon).", "search for the weakest cut with the learned potentials PET-MAD-XS and PET-MAD, 2 runs (80 atoms): 92 to 121 s each on 16 vCPUs (Intel Xeon).", "r²SCAN relaxation of one of the parted halves, in our DFT code, 12 runs (32 to 48 atoms): 31 to 208 s each on 16 vCPUs (AMD EPYC, Intel Xeon).", "PBEsol relaxation of a bulk crystal, in our DFT code (1 atoms): 4 s on 8 vCPUs (AMD EPYC).", "PBEsol single point, in our DFT code, 3 runs (33 to 80 atoms): 171 to 376 s each on 16 vCPUs (AMD EPYC, Intel Xeon).", "RPBE relaxation of a bulk crystal, in our DFT code (1 atoms): 5 s on 8 vCPUs (AMD EPYC).", "RPBE single point, in our DFT code, 3 runs (33 to 80 atoms): 139 to 454 s each on 16 vCPUs (AMD EPYC, Intel Xeon).", "r²SCAN transmission in our DFT code, 2 runs (160 to 168 atoms): 689 to 2,465 s each on 32 vCPUs (AMD EPYC, Intel Xeon).", "PBEsol transmission in our DFT code (160 atoms): 883 s on 32 vCPUs (AMD EPYC).", "LAK transmission in our DFT code (160 atoms): 1,416 s on 32 vCPUs (AMD EPYC).", "PBEsol+SOC transmission in our DFT code (160 atoms): 413 s on one H100."]}